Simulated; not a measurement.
{"formula": "NaCa2NpO6", "space_group": "R3", "property": "orbital make-up of the electronic states", "method": {"name": "r²SCAN, with Löwdin's projections of the states", "program": "our DFT code", "known_error": "In our tests on 61 crystals, our DFT code and VASP agreed within 0.05 eV on a centre and 1 point on a share nine times in ten, but another choice of orbitals often changes a share by 10 to 60% of itself, and typically moves a centre by 0.1 eV, or by 0.3 for an early metal's d and 0.7 for a metal's p."}, "notes": ["Our DFT code projects the states on free atoms' orbitals, made orthogonal by Löwdin's method, and our own script averages over energy, so counts and shares are approximate.", "A shell's centre is the mean energy of the middle 80% of its filled states, over all its element's atoms, and its marks are the means around their 10% and 90% points. Its count includes its share of the bonds, so a formally empty shell has one too.", "What a shell has below the lowest energy that is counted, as in the 2s bands of N, O and F, is left out, so its count can be short.", "Energies are from the valence-band top, and states are counted down to −12 eV. A shell may have gaps between its marks, so its centre is a mean and needn't be a level. Weight in a distant band can pull a mark far out, and the centre too.", "In reality the 5f states of Np are much changed by spin–orbit coupling and by correlation, which are left out, so their figures are only a rough guide.", "The shares of the highest filled and the lowest empty state are means over any states that are degenerate with them. Those within 0.3 eV can differ, since a flatter band nearby can outweigh that state.", "The rest of the states lies in shells that aren't named, such as most elements' outer s, or in no orbital, as between the atoms. Most metals' empty p shells aren't projected on, so their neighbours' counts and shares take in part of that weight.", "The empty d shell of Ca is projected on for the shares, and not for the counts.", "The d shells of Ca and Np are wide enough to take in part of the neighbours' states, so their weight in the filled states can be too high.", "The remaining notes are on the crystal's structure and ground state.", "Where empty 5f levels set the gap, that in r²SCAN can be far narrower than a hybrid functional's, and we haven't tested it against measurement.", "With spin–orbit coupling a gap in r²SCAN is usually too narrow, so it needn't be nearer the real one than the gap without."], "values": {"filled_shells": {"Np 6d": {"electrons_per_atom": 1.8, "centre_eV": -3.01, "lower_mark_eV": -3.3, "upper_mark_eV": -2.4}, "Np 5f": {"electrons_per_atom": 3.5, "centre_eV": -1.76, "lower_mark_eV": -2.6, "upper_mark_eV": -0.3}, "O 2p": {"electrons_per_atom": 4.8, "centre_eV": -1.68, "lower_mark_eV": -3.1, "upper_mark_eV": -0.2}}, "shares_within_0.3_eV_of_the_valence_band_top_percent": {"O 2p": 80, "Np 5f": 9, "Ca 3d": 3, "the rest": 8}, "shares_within_0.3_eV_of_the_conduction_band_bottom_percent": {"Np 5f": 98, "O 2p": 1}, "shares_of_the_highest_filled_state_percent": {"O 2p": 83, "Np 5f": 8, "Ca 3d": 1, "the rest": 8}, "shares_of_the_lowest_empty_state_percent": {"Np 5f": 98, "O 2p": 1}}, "structure": {"cell": {"a": 5.788, "c": 14.917}, "sites": [["Na", "3a", 0, 0, 0], ["Ca", "3a", 0, 0, 0.2147], ["Ca", "3a", 0, 0, 0.7275], ["Np", "3a", 0, 0, 0.5142], ["O", "9b", 0.0101, 0.7337, 0.5979], ["O", "9b", 0.0546, 0.3472, 0.1117]], "relaxed_in": "r²SCAN", "starting_structure": "a calculated one from the Alexandria database"}, "ground_state": {"method": "r²SCAN", "program": "our DFT code", "energy_above_hull_meV_per_atom": 53, "magnetic_order": "none"}, "run_times": {"this_property": ["Our DFT code, r²SCAN single point with density of states, 2 runs (10 atoms, 6×6×6 k-mesh, 12×12×12 k-mesh for the density of states): 36 to 38 s each on 16 vCPUs (Intel Xeon).", "Of these, the runs added for the analysis of the shells (methods run: r²SCAN) used 9.6 vCPU-minutes.", "Of these, the runs added for the analysis of the band edges (methods run: r²SCAN) used 10 vCPU-minutes.", "A calculation may also rest on runs that weren't added for it."]}}